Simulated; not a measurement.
{"subject": "A step of wet etching: the Si–N bond of Si(OH)₃–NHSiH₃, attacked in water by H₃O⁺ (hydrolysis), with 6 further water molecules", "context": "The cluster is a free molecule that stands for one site of silicon nitride, with no lattice to hold it. The etchant is met in acid baths. Clusters and etchants are crossed systematically, so this needn't be a workable etch, and one step's rate isn't a film's etch rate.", "cluster_smiles": "O[Si:1](O)(O)[NH:2][SiH3]", "etchant_smiles": "[OH3+:3]", "numbered_atoms": "1 is the centre, 2 leaves it, and 3 or an atom like it attacks. Protons on N, O, S and halogens are free to move, so the names are of the starting forms.", "total_charge": 1, "method": {"search": "A learned potential (OrbMol-v2), with a correction for the solvent that we fitted to DFT, searched at random for the complexes, intermediates and saddles, with protons passing directly or by way of the other molecules. It kept only paths on which the named etchant breaks the named bond, though a water may bind the centre too, and which leave the cluster's other bonds whole. So an attack by another of the molecules, on another bond or on a capping group may be faster. Most of that search ran on a quicker network that we taught to copy the potential, which then refined the lowest. All structures are closed shells, so no path by way of radicals, or of the solid's own electrons and holes, was searched.", "structures_and_vibrations": "B3LYP-D4 in PySCF, in a C-PCM continuum of water with SMD's radii (but at least 2 Å for metals), then converged the lowest candidates, followed each saddle downhill to both its ends by relaxations in short steps, and gave the vibrations, by differences of its forces. Its basis is def2-SVP on H to F, and def2-TZVP on heavier atoms without the main groups' f functions, with diffuse functions on N, chalcogens and halogens. Every structure, vibration and energy here is from DFT or beyond. ", "energies": "Final energies are single points by PySCF, in the def2-TZVPD basis with density fitting, in SMD's continuum of water at 25 °C, with SMD18's radii for Br and I and at least 2 Å for each metal. Elements past Kr have def2's scalar-relativistic core potentials, and there is no other relativity, no spin–orbit coupling and no counterpoise correction. The second continuum is C-PCM, with 1.2 times the van der Waals radii (1.32 Å for H, and at least 2.4 Å for metals) and no surface tensions. The values in a vacuum are on the same structures. There most ions with two or more negative charges don't bind their last electrons, which only the basis holds in. CCSD(T) is a composite estimate of its basis limit in a vacuum, with ωB97M-V's solvation energy added: Hartree–Fock in quadruple zeta, MP2's correlation extrapolated from triple and quadruple zeta (both by PySCF), and Psi4's DLPNO-CCSD(T) less its local MP2 in triple zeta, with its normal cut-offs, but for a tight one on pairs and looser ones on triples. The bases are jun-cc-pV(n+d)Z for H, B to F and Al to Cl, cc-pwCVnZ for the d block, and aug-cc-pwCVnZ less its highest diffuse shell for the heavier p block, with core potentials from Cu on. The d block's outer cores and the heavier p block's d shells are correlated, and other cores are frozen. On 14 small reactions of ours, the local approximation was 0.014 eV (0.6% of their mean size) from canonical CCSD(T) on average, and at most 0.04 eV (3%), and bound every complex a little too weakly.", "charges_and_bond_orders": "Charges, Wiberg's bond orders (both in intrinsic atomic orbitals) and frontier levels are ωB97M-V's in SMD. Atoms are numbered by their lines in that point's own structure, and angles are in degrees.", "free_energies": "A free energy adds to each method's energy the zero-point and thermal terms of a rigid rotor and harmonic oscillator, with Grimme's free-rotor entropy for soft modes, at 1 mol/L. Each state is the lowest arrangement that was found for it, with no symmetry number or entropy of conformers, so values are for one bond. Changes of conformer and of hydrogen bonds, the moves of protons away from an intermediate's centre or within the reactants' and products' complexes, and a metal's uptake of water are all taken to be fast.", "barriers_and_rates": "The barrier is the largest rise in free energy along the path, from the separate reactants, their complex, or any intermediate that is reached before that rise's top. B3LYP-D4, with estimated thermal terms, judges which minima off the path are so reached. But where such a minimum seemed deep enough to raise the barrier, and its way in lay within about 30 kJ/mol of that top, ωB97M-V at 25 °C settles it for all methods. Every method's barrier is along the path that is lowest by ωB97M-V, which needn't be its own lowest. Rates are Eyring's, with no tunnelling or recrossing. The continuum is that of pure water at 25 °C at every temperature, which is a rough stand-in for a hot or concentrated bath, and its own entropy is counted in the energy. Bringing molecules together costs a gas's entropy here, so a barrier from the separate reactants probably grows too fast with temperature, by roughly 15 kJ/mol in 100 K, and these rates give no reliable activation energy."}, "known_errors": "These calculations missed their check against measurements, in every method. On 31 measured rates of molecules in water, ωB97M-V's barriers are 13 kJ/mol (17%) off on average, which is over a hundredfold in rate. It orders 49 of 53 clearly different pairs of molecules' rates rightly, but its differences are about as far off as the measured ones are large. Against 19 etch rates of Si, Ge and their compounds, each taken as one site's barrier, it's 27 kJ/mol (30%) off, and orders only 16 of 21 clear pairs rightly, so it doesn't predict selectivities. Its 22 activation energies are 30 kJ/mol (51%) too low on average. No molecule tested an oxidation, fluoride's attack on Si, or any bond of Si or Ge but Si–O, and nothing tested HfO₂, ZrO₂, a low-k film or any III–V compound but AlN. For Si–N bonds, ωB97M-V's barriers are 38 kJ/mol (40%) too low on average against six etch rates of silicon nitride, and they wrongly make it faster than silica in dilute HF. Water's own path also runs in such a bath, so a barrier above water's doesn't mean that this etchant slows the step. In our own tests, three new searches in place of the one, with an earlier and less thorough way of following them up, moved 102 barriers by 4 kJ/mol (6%) on average, 13 of them by over 10, and by at most 26. Converging and vibrating the structures again in a triple-zeta basis on every atom moved 21 smaller cases' barriers by 1.2 kJ/mol (1.4%) on average, and by at most 4. The forces leave out the grid's response. Adding it, on a finer grid, moved 34 structures' free energies by 0.3 kJ/mol on average (0.4% of a typical barrier), and by at most 3.", "separate_reactants": {"about": "The zero of every level is the cluster alone at 1 mol/L, and the etchant together with its waters at 1 mol/L, each in the continuum. The etchant's waters are arranged as in a further search, for forms with fewer hydrogen bonds, whose softer vibrations lower the free energy. ", "cluster": {"centre": "Si2", "centre's_charge": 1.91, "centre's_neighbours": [{"atoms": "Si2–N5", "group": "NH(Si), which leaves", "length_ang": 1.702, "bond_order": 0.78, "charge": -1.22, "hydrogen_bonds_accepted": 0}, {"atoms": "Si2–O1", "group": "OH", "length_ang": 1.643, "bond_order": 0.74, "charge": -0.91, "hydrogen_bonds_accepted": 0, "angle_from_the_leaving_atom": 114}, {"atoms": "Si2–O3", "group": "OH", "length_ang": 1.643, "bond_order": 0.74, "charge": -0.91, "hydrogen_bonds_accepted": 0, "angle_from_the_leaving_atom": 103}, {"atoms": "Si2–O4", "group": "OH", "length_ang": 1.643, "bond_order": 0.74, "charge": -0.91, "hydrogen_bonds_accepted": 0, "angle_from_the_leaving_atom": 115}], "highest_filled_eV": -9.897, "lowest_empty_eV": 0.642}, "etchant_with_its_waters": {"molecules": "H₃O⁺ + 6 H₂O", "highest_filled_eV": -11.662, "imaginary_modes_counted_as_real_per_cm": ["61i", "9i"]}}, "mechanism": "associative: the centre takes a new group, and the bond breaks afterwards", "lowest_path_found": [{"point": "the reactants' complex", "molecules": "Si₂H₈NO₃⁺ + 7 H₂O", "free_energy_at_25_C_kJ_per_mol": {"ωB97M-V": 19.1, "PBE0-D3(BJ)": 11.8, "r²SCAN-D4": 12.1, "LC-ωPBE-D3(BJ)": 22.9, "ωB97M-V in C-PCM": 14.2}, "energy_without_thermal_terms_by_ωB97M-V_kJ_per_mol": -72.7, "centre": "Si2", "centre's_charge": 1.92, "centre's_neighbours": [{"atoms": "Si2–N5", "group": "NH₂(Si), which leaves", "length_ang": 1.833, "bond_order": 0.54, "charge": -0.99, "hydrogen_bonds_accepted": 0}, {"atoms": "Si2–O1", "group": "OH", "length_ang": 1.621, "bond_order": 0.79, "charge": -0.91, "hydrogen_bonds_accepted": 1, "angle_from_the_leaving_atom": 106}, {"atoms": "Si2–O3", "group": "OH", "length_ang": 1.608, "bond_order": 0.82, "charge": -0.92, "hydrogen_bonds_accepted": 0, "angle_from_the_leaving_atom": 107}, {"atoms": "Si2–O4", "group": "OH", "length_ang": 1.614, "bond_order": 0.81, "charge": -0.92, "hydrogen_bonds_accepted": 0, "angle_from_the_leaving_atom": 106}]}, {"point": "saddle 1", "what": "Between the two ends of its descents, Si2–O9 forms.", "unstable_mode_per_cm": "124i", "that_mode_mostly_changes": ["Si2–O9"], "free_energy_at_25_C_kJ_per_mol": {"ωB97M-V": 39.1, "PBE0-D3(BJ)": 42.9, "r²SCAN-D4": 37.2, "LC-ωPBE-D3(BJ)": 46.9, "ωB97M-V in C-PCM": 34.8}, "energy_without_thermal_terms_by_ωB97M-V_kJ_per_mol": -57.5, "centre": "Si2", "centre's_charge": 1.88, "centre's_neighbours": [{"atoms": "Si2–N5", "group": "NH₂(Si), which leaves", "length_ang": 1.891, "bond_order": 0.49, "charge": -0.95, "hydrogen_bonds_accepted": 0}, {"atoms": "Si2–O1", "group": "OH", "length_ang": 1.63, "bond_order": 0.77, "charge": -0.91, "hydrogen_bonds_accepted": 1, "angle_from_the_leaving_atom": 95}, {"atoms": "Si2–O3", "group": "OH", "length_ang": 1.639, "bond_order": 0.76, "charge": -0.9, "hydrogen_bonds_accepted": 0, "angle_from_the_leaving_atom": 92}, {"atoms": "Si2–O4", "group": "OH", "length_ang": 1.621, "bond_order": 0.79, "charge": -0.93, "hydrogen_bonds_accepted": 0, "angle_from_the_leaving_atom": 97}, {"atoms": "Si2–O9", "group": "OH₂", "length_ang": 2.247, "bond_order": 0.24, "charge": -0.73, "hydrogen_bonds_accepted": 0, "angle_from_the_leaving_atom": 175}]}, {"point": "intermediate 1", "what": "an adduct", "molecules": "Si₂H₁₀NO₄⁺ + 6 H₂O", "free_energy_at_25_C_kJ_per_mol": {"ωB97M-V": 18.7, "PBE0-D3(BJ)": 21.6, "r²SCAN-D4": 15.9, "LC-ωPBE-D3(BJ)": 23.4, "ωB97M-V in C-PCM": 15.2}, "energy_without_thermal_terms_by_ωB97M-V_kJ_per_mol": -78.4, "centre": "Si2", "centre's_charge": 1.86, "centre's_neighbours": [{"atoms": "Si2–N5", "group": "NH₂(Si), which leaves", "length_ang": 1.98, "bond_order": 0.43, "charge": -0.94, "hydrogen_bonds_accepted": 0}, {"atoms": "Si2–O1", "group": "OH", "length_ang": 1.649, "bond_order": 0.74, "charge": -0.93, "hydrogen_bonds_accepted": 0, "angle_from_the_leaving_atom": 93}, {"atoms": "Si2–O3", "group": "OH", "length_ang": 1.66, "bond_order": 0.7, "charge": -0.89, "hydrogen_bonds_accepted": 1, "angle_from_the_leaving_atom": 87}, {"atoms": "Si2–O4", "group": "OH", "length_ang": 1.657, "bond_order": 0.73, "charge": -0.91, "hydrogen_bonds_accepted": 0, "angle_from_the_leaving_atom": 87}, {"atoms": "Si2–O7", "group": "OH₂", "length_ang": 1.855, "bond_order": 0.45, "charge": -0.72, "hydrogen_bonds_accepted": 0, "angle_from_the_leaving_atom": 178}]}, {"point": "saddle 2", "what": "Between the two ends of its descents, Si2–N5 breaks and H24 moves from O7 to O8.", "unstable_mode_per_cm": "86i", "that_mode_mostly_changes": ["Si2–N5"], "free_energy_at_25_C_kJ_per_mol": {"ωB97M-V": 36.8, "PBE0-D3(BJ)": 37.2, "r²SCAN-D4": 28.9, "LC-ωPBE-D3(BJ)": 43.4, "ωB97M-V in C-PCM": 37.1}, "energy_without_thermal_terms_by_ωB97M-V_kJ_per_mol": -53.4, "centre": "Si2", "centre's_charge": 1.9, "centre's_neighbours": [{"atoms": "Si2–N5", "group": "NH₂(Si), which leaves", "length_ang": 2.522, "bond_order": 0.18, "charge": -0.98, "hydrogen_bonds_accepted": 0}, {"atoms": "Si2–O1", "group": "OH", "length_ang": 1.619, "bond_order": 0.8, "charge": -0.93, "hydrogen_bonds_accepted": 0, "angle_from_the_leaving_atom": 84}, {"atoms": "Si2–O3", "group": "OH", "length_ang": 1.638, "bond_order": 0.74, "charge": -0.89, "hydrogen_bonds_accepted": 1, "angle_from_the_leaving_atom": 80}, {"atoms": "Si2–O4", "group": "OH", "length_ang": 1.634, "bond_order": 0.77, "charge": -0.9, "hydrogen_bonds_accepted": 0, "angle_from_the_leaving_atom": 85}, {"atoms": "Si2–O7", "group": "OH₂", "length_ang": 1.755, "bond_order": 0.53, "charge": -0.73, "hydrogen_bonds_accepted": 0, "angle_from_the_leaving_atom": 179}], "other_changing_bonds": [{"atoms": "O7–H24", "length_ang": 1.043, "bond_order": 0.61}, {"atoms": "O8–H24", "length_ang": 1.483, "bond_order": 0.21}]}, {"point": "the products' complex", "molecules": "SiH₄O₄ + SiH₆N⁺ + 6 H₂O", "free_energy_at_25_C_kJ_per_mol": {"ωB97M-V": -34.4, "PBE0-D3(BJ)": -39.9, "r²SCAN-D4": -42.4, "LC-ωPBE-D3(BJ)": -30.3, "ωB97M-V in C-PCM": -42.9}, "energy_without_thermal_terms_by_ωB97M-V_kJ_per_mol": -122.0, "centre": "Si2", "centre's_charge": 1.94, "centre's_neighbours": [{"atoms": "Si2–N5", "group": "NH₃(Si), which leaves", "length_ang": 3.978, "bond_order": 0, "charge": -0.8, "hydrogen_bonds_accepted": 0}, {"atoms": "Si2–O1", "group": "OH", "length_ang": 1.643, "bond_order": 0.72, "charge": -0.91, "hydrogen_bonds_accepted": 1}, {"atoms": "Si2–O3", "group": "OH", "length_ang": 1.635, "bond_order": 0.74, "charge": -0.92, "hydrogen_bonds_accepted": 1}, {"atoms": "Si2–O4", "group": "OH", "length_ang": 1.636, "bond_order": 0.75, "charge": -0.92, "hydrogen_bonds_accepted": 0}, {"atoms": "Si2–O13", "group": "OH", "length_ang": 1.629, "bond_order": 0.77, "charge": -0.94, "hydrogen_bonds_accepted": 0}], "imaginary_modes_counted_as_real_per_cm": ["11i"]}], "barrier": {"at_25_C_kJ_per_mol": {"ωB97M-V": 39.1, "PBE0-D3(BJ)": 42.9, "r²SCAN-D4": 37.2, "LC-ωPBE-D3(BJ)": 46.9, "ωB97M-V in C-PCM": 37.1}, "range_over_the_methods_kJ_per_mol": 9.8, "that_range_as_percent_of_ωB97M-V's_barrier": 25, "by_ωB97M-V_it_runs": "from the separate reactants to saddle 1", "its_parts_by_ωB97M-V_kJ_per_mol": {"energy_in_a_vacuum": -127.2, "the_continuum": 69.7, "zero_point_energy": 26.1, "thermal_enthalpy": -9.2, "minus_T_times_entropy": 79.7}, "the_same_rise_by_the_structures'_B3LYP-D4_kJ_per_mol": 43.0}, "rates": [{"celsius": 25, "barrier_by_ωB97M-V_kJ_per_mol": 39.1, "log10_of_the_rate_per_second_with_1_mol_per_L_of_etchant": {"ωB97M-V": 5.9, "PBE0-D3(BJ)": 5.3, "r²SCAN-D4": 6.3, "LC-ωPBE-D3(BJ)": 4.6, "ωB97M-V in C-PCM": 6.3}, "log10_of_the_dilute_rate_constant_from_the_separate_reactants_by_ωB97M-V_L_per_mol_s": 5.9}, {"celsius": 80, "barrier_by_ωB97M-V_kJ_per_mol": 53.0, "log10_of_the_rate_per_second_with_1_mol_per_L_of_etchant": {"ωB97M-V": 5.0, "PBE0-D3(BJ)": 4.5, "r²SCAN-D4": 5.3, "LC-ωPBE-D3(BJ)": 3.9, "ωB97M-V in C-PCM": 5.3}}, {"celsius": 160, "barrier_by_ωB97M-V_kJ_per_mol": 73.0, "log10_of_the_rate_per_second_with_1_mol_per_L_of_etchant": {"ωB97M-V": 4.1, "PBE0-D3(BJ)": 3.7, "r²SCAN-D4": 4.4, "LC-ωPBE-D3(BJ)": 3.2, "ωB97M-V in C-PCM": 4.3}}], "net_reaction": {"about": "That bond's reaction with the neutral reagent, between separate molecules in the continuum with no explicit water, each at 1 mol/L but for water, which is pure. Against eight measured equilibria, ωB97M-V's net reactions are 28 kJ/mol (109%) too favourable for the four in which HF replaces a borate's OH, and 6 (47%) off on average for the rest.", "smiles": "O + O[Si](O)(O)N[SiH3] >> N[SiH3] + O[Si](O)(O)O", "free_energy_at_25_C_kJ_per_mol": {"ωB97M-V": -37.4, "PBE0-D3(BJ)": -35.2, "r²SCAN-D4": -40.4, "LC-ωPBE-D3(BJ)": -33.6, "CCSD(T)": -36.3, "ωB97M-V in C-PCM": -41.5}, "energy_without_thermal_terms_by_ωB97M-V_kJ_per_mol": -22.4}, "other_saddles_or_held_points": {"about": "These are the structures' own B3LYP-D4 energies, with no thermal terms, above the reactants' complex. None is on the paths above.", "list": [{"between": ["intermediate 1", "an adduct"], "is_a_saddle": true, "energy_kJ_per_mol": 31.1, "changing_bonds_ang": ["O–H 1.28", "O–H 1.15"]}, {"between": ["the products' complex", "an adduct"], "is_a_saddle": true, "energy_kJ_per_mol": 34.4, "changing_bonds_ang": ["Si–N 2.46"]}]}, "starts_in_the_search": 10880, "series": ["Si–NHSiH₃, with NH₂ or OH on the centre, in which what changes is the number of OH groups on the centre", "Si–NHSiH₃, with OH or F on the centre, in which what changes is the number of F groups on the centre", "Si(OH)–NHSiH₃, with OH or NHSiH₃ on the centre, in which what changes is the number of NHSiH₃ groups on the centre", "Si(OH)₃ bound to N, in which what changes is the group that leaves", "Si(OH)₃ bound to SiH₃ through a bridge, in which what changes is the bridge", "Si(OH)₃–NHSiH₃ with each etchant"], "structures_ang": {"the separate cluster": ["O 0.000 -0.064 -2.437", "Si -0.489 0.270 -0.905", "O 0.130 1.678 -0.326", "O -2.114 0.338 -1.137", "N 0.019 -0.865 0.258", "Si 0.918 -0.615 1.723", "H 0.947 -0.204 -2.588", "H -0.049 2.507 -0.793", "H -2.675 0.465 -0.358", "H -0.240 -1.836 0.075", "H 2.266 -0.049 1.460", "H 1.068 -1.937 2.377", "H 0.219 0.311 2.650"], "the reactants' complex": ["O -1.333 0.428 -1.113", "Si -0.925 1.347 0.158", "O -0.550 2.851 -0.272", "O -1.999 1.391 1.363", "N 0.599 0.608 0.858", "Si 1.753 1.696 1.763", "O 1.907 -0.846 -1.189", "O -0.017 -1.754 2.328", "O 0.957 3.137 -2.424", "O 0.454 -2.902 -0.096", "O -2.118 -1.991 -0.554", "O -2.632 -1.105 2.091", "O 0.545 0.501 -3.142", "H -1.662 -0.520 -0.950", "H 0.006 3.017 -1.093", "H -2.335 0.521 1.715", "H 1.136 0.133 0.087", "H 2.437 2.518 0.750", "H 0.943 2.500 2.695", "H 2.685 0.796 2.471", "H 0.341 -0.194 1.487", "H 1.558 -0.438 -2.018", "H 2.873 -0.834 -1.263", "H 0.220 -2.327 1.558", "H 0.541 -2.037 3.068", "H 0.868 2.250 -2.846", "H 0.598 3.766 -3.069", "H 0.789 -3.786 -0.308", "H 1.048 -2.259 -0.553", "H -1.248 -2.434 -0.413", "H -2.476 -1.853 0.348", "H -1.746 -1.434 2.381", "H -3.260 -1.338 2.792", "H -0.264 0.417 -2.588", "H 0.307 0.176 -4.024"], "saddle 1": ["O -1.147 0.326 -0.016", "Si -0.699 -0.745 1.128", "O -1.791 -1.234 2.249", "O 0.640 -1.645 0.974", "N 0.019 0.558 2.296", "Si -1.122 1.623 3.231", "O -0.214 -2.787 -2.343", "O 2.084 -1.846 -1.271", "O -1.698 -2.303 -0.146", "O 1.616 2.128 0.412", "O -0.666 -0.030 -2.571", "O -0.873 3.081 -0.085", "O 1.941 0.764 -1.942", "H -1.052 0.115 -0.995", "H -2.358 -1.986 2.025", "H 1.159 -1.737 0.131", "H 0.633 0.072 2.964", "H -0.402 2.884 3.502", "H -1.443 0.906 4.478", "H -2.313 1.851 2.395", "H -0.222 -3.589 -2.887", "H 0.669 1.138 1.723", "H 0.721 -2.635 -2.064", "H 2.175 -0.902 -1.565", "H 2.982 -2.200 -1.180", "H -1.177 -2.562 -0.954", "H -2.562 -2.020 -0.486", "H 0.813 2.669 0.205", "H 2.292 2.754 0.714", "H 0.262 0.291 -2.497", "H -0.581 -0.999 -2.697", "H -1.052 3.424 -0.974", "H -1.112 2.127 -0.120", "H 2.572 1.211 -2.525", "H 1.905 1.300 -1.110"], "intermediate 1": ["O -1.166 0.900 -1.642", "Si -0.635 1.295 -0.132", "O -0.028 0.090 0.836", "O -0.786 2.837 0.457", "N -2.396 0.924 0.694", "Si -2.399 0.570 2.467", "O 1.005 1.720 -0.886", "O 1.970 0.025 -2.584", "O 2.602 -0.651 1.028", "O -0.644 -2.434 -0.136", "O -2.854 -1.247 -1.318", "O 1.940 -2.255 -1.089", "O 3.087 2.014 0.648", "H -1.857 0.202 -1.699", "H 0.944 -0.074 0.907", "H -0.094 3.465 0.207", "H -2.832 0.132 0.195", "H -1.402 1.429 3.128", "H -3.757 0.889 2.965", "H -2.118 -0.866 2.638", "H -3.343 -1.712 -2.013", "H 1.785 1.933 -0.275", "H -3.005 1.724 0.488", "H 1.352 1.062 -1.582", "H 1.952 -0.856 -2.133", "H 2.535 -1.306 0.291", "H 2.797 -1.164 1.826", "H -0.802 -3.105 0.547", "H -0.492 -1.590 0.353", "H 1.417 -0.077 -3.375", "H -2.162 -1.870 -0.996", "H 2.352 -3.084 -1.376", "H 1.018 -2.481 -0.811", "H 2.934 2.500 1.474", "H 3.080 1.060 0.899"], "saddle 2": ["O -1.186 0.936 -1.664", "Si -0.440 1.358 -0.291", "O -0.022 0.162 0.748", "O -0.653 2.863 0.307", "N -2.677 0.869 0.765", "Si -2.578 0.331 2.437", "O 1.109 1.740 -1.022", "O 2.032 0.007 -2.609", "O 2.568 -0.467 1.150", "O -0.524 -2.398 -0.130", "O -2.412 -1.425 -1.879", "O 2.092 -2.143 -0.959", "O 3.132 2.115 0.473", "H -1.723 0.099 -1.727", "H 0.941 0.000 0.942", "H -1.417 3.052 0.868", "H -3.047 0.145 0.142", "H -1.654 1.226 3.172", "H -3.903 0.384 3.110", "H -2.094 -1.065 2.451", "H -1.841 -1.922 -1.245", "H 1.902 2.001 -0.416", "H -3.270 1.692 0.623", "H 1.469 1.045 -1.712", "H 2.051 -0.841 -2.092", "H 2.581 -1.147 0.432", "H 2.777 -0.935 1.972", "H -0.742 -3.042 0.562", "H -0.444 -1.528 0.328", "H 1.456 -0.159 -3.372", "H -3.315 -1.514 -1.537", "H 2.555 -2.961 -1.196", "H 1.172 -2.404 -0.709", "H 3.006 2.720 1.221", "H 3.101 1.204 0.855"], "the products' complex": ["O 1.275 -0.466 0.860", "Si 2.297 0.596 0.135", "O 2.260 0.426 -1.491", "O 3.855 0.298 0.534", "N -0.934 0.165 2.414", "Si -1.610 -1.400 3.062", "O 0.196 -2.363 -0.685", "O 0.029 1.387 -2.541", "O -0.482 2.985 -0.280", "O 2.202 -2.176 -2.484", "O -1.681 -0.612 -1.624", "O -2.431 1.166 0.289", "O 1.903 2.094 0.641", "H 0.913 -1.232 0.335", "H -0.031 0.002 1.898", "H 4.087 0.188 1.468", "H -0.176 2.099 -1.896", "H -1.797 -2.257 1.878", "H -0.600 -1.930 3.997", "H -2.881 -1.060 3.728", "H -1.577 0.603 1.705", "H 0.883 -2.465 -1.396", "H -0.739 3.916 -0.197", "H -0.617 0.676 -2.321", "H 1.445 0.794 -1.952", "H -0.754 0.868 3.142", "H -1.271 2.451 -0.018", "H 1.956 -2.161 -3.421", "H 0.013 -3.251 -0.342", "H -1.082 -1.324 -1.289", "H -2.325 -1.051 -2.200", "H -3.387 1.320 0.323", "H -2.276 0.489 -0.419", "H 1.016 2.455 0.380", "H 2.318 -1.230 -2.232"]}, "run_times": ["search by a learned potential (OrbMol-v2) plus a model of solvation (35 atoms): 1,024 s on 32 vCPUs (Intel Xeon).", "convergence of saddles, with the descents to their ends, by B3LYP-D4 in C-PCM water, in PySCF, 4 runs (35 atoms): 656 to 1,289 s each on 16 vCPUs (AMD EPYC).", "relaxation of the lowest candidates by B3LYP-D4 in C-PCM water, in PySCF, 3 runs (35 atoms): 560 to 652 s each on 16 vCPUs (AMD EPYC).", "vibrations by B3LYP-D4 in C-PCM water, in PySCF, 5 runs (35 atoms): 942 to 1,313 s each on 32 vCPUs (AMD EPYC, Intel Xeon).", "def2-TZVPD single points in PySCF, in four functionals in SMD water, and in ωB97M-V also in C-PCM and a vacuum, 7 runs (35 atoms): 738 to 1,802 s each on 8 vCPUs (AMD EPYC, Intel Xeon).", "search by a learned potential (OrbMol-v2) plus a model of solvation, 2 runs (13 to 22 atoms): 157 to 898 s each on 16 vCPUs (AMD EPYC).", "relaxation of the lowest candidates by B3LYP-D4 in C-PCM water, in PySCF, 5 runs (3 to 22 atoms): 17 to 239 s each on 4 vCPUs (AMD EPYC).", "vibrations by B3LYP-D4 in C-PCM water, in PySCF, 4 runs (3 to 13 atoms): 7 to 272 s each on 4 vCPUs (AMD EPYC).", "vibrations by B3LYP-D4 in C-PCM water, in PySCF (22 atoms): 265 s on 16 vCPUs (AMD EPYC).", "search by a learned potential (OrbMol-v2) plus a model of solvation, 3 runs (3 to 9 atoms): 10 to 208 s each on 4 vCPUs (AMD EPYC).", "def2-TZVPD single points in PySCF, in four functionals in SMD water, and in ωB97M-V also in C-PCM and a vacuum, 5 runs (3 to 22 atoms): 18 to 389 s each on 4 vCPUs (AMD EPYC, Intel Xeon)."]}